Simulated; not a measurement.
{"formula": "Sc2RhIr", "space_group": "P4/mmm", "property": "optical response and colour of a metal", "method": {"name": "r²SCAN", "program": "dft", "known_error": "In our tests on 21 metals, its reflectance near 633 nm missed the measured one by 4 percentage points in the median, but by 19 to 28 in copper, TiN and AuAl₂, and in an earlier test by 38 in VN."}, "notes": ["The spectrum is that of independent particles, without local fields or spin–orbit coupling. The free electrons' damping isn't calculated, but taken as 0.1 eV. The transitions between bands are smeared by 0.1 eV, and their lifetimes, which would smooth peaks and dips, are left out.", "A reflectance is a flat surface's at normal incidence, and the colour is that of its mirror reflection in daylight. They and ε are means over polarisations. The film is free-standing and has that mean ε, and the sunlight is AM1.5G. The sphere is far smaller than the wavelength, and a value for a range is a mean over photon energy. The dip is the lowest clear local minimum from 390 to 750 nm, and its place is only rough.", "The lowest plasmon is taken as the first energy at which ε₁ rises through zero with an ε₂ under 2, or under 5 if that zero is sharp. The strongest peak of energy loss can lie far higher. Over 8 eV ε₁ often grazes zero, so the plasmon can be many eV wide, and another zero could have counted. Its energy hasn't been tested against measurement."], "structure": {"cell": {"a": 4.543, "c": 3.208}, "sites": [["Sc", "2e", 0, 0.5, 0.5], ["Rh", "1a", 0, 0, 0], ["Ir", "1c", 0.5, 0.5, 0]], "relaxed_in": "r²SCAN", "starting_structure": "a calculated one from the Open Quantum Materials Database"}, "values": {"unscreened_plasma_energy_of_free_electrons_eV": 4.19, "polarisation_of_plasmon_and_onset": "none, as they are those of the mean ε", "lowest_plasmon_eV": 11.35, "interband_onset_eV": null, "reflectance_percent": {"450 nm": 31, "550 nm": 50, "633 nm": 63, "650 nm": 65}, "permittivity_at_633_nm": {"ε1": -8.0, "ε2": 11}, "dip_in_reflectance": {"wavelength_nm": 410, "reflectance_percent": 28}, "interband_ε2": {"0.5 eV": 97, "0.75 eV": 81, "1 eV": 47, "1.25 eV": 31, "1.5 eV": 21, "2 eV": 10, "3 eV": 6.2, "5 eV": 18}, "plasmonic_quality_−ε1/ε2_at_633_nm": 0.73, "colour_CIELAB": {"L*": 76, "a*": 5, "b*": 24, "C*": 24}, "sunlight_absorbed_by_an_opaque_piece_percent": 39, "daylight_through_a_10_nm_film_percent": 44, "width_of_hyperbolic_range_eV": 0.0, "absorption_of_a_small_sphere_in_water_um2_per_um3": {"400 to 700 nm": 23, "700 to 1350 nm": 4.4}, "mean_interband_ε2_from_800_to_2500_nm": 54}, "ground_state": {"method": "r²SCAN", "program": "dft", "energy_above_hull_meV_per_atom": 7, "magnetic_order": "none"}, "notes_on_the_results": {"notes": ["The free electrons' plasma energy is 4.19 eV (4.2 across c and 4.3 along c). The mean ε₁ first rises through zero at 2.49 eV, but with an ε₂ of 6.3 that is too damped to count as a plasmon. The lowest zero that is sharp, or has little loss, is the plasmon at 11.35 eV.", "Up to 8 eV, the mean ε₂ of the transitions between bands has a local peak of 23 at 4.6 eV. It is already over 1 at 0.3 eV, the lowest energy that is looked at, so no onset is given. A clear window, in which it stays under 1 just above the plasmon, is looked for only where the plasmon lies under 5 eV.", "Between 0.5 and 5 eV, a small sphere of it in water absorbs with its most prominent peak at 2.40 eV, where its cross-section for each volume is 34 μm² per μm³ and ε is −1.4 + 6.6i. The sphere's plasmon needs ε₁ near −3.5 and a small ε₂.", "The remaining notes are on the crystal's structure and ground state.", "The crystal lies 7 meV per atom above another structure of this formula, one from the Materials Project in space group Fm-3m."]}, "run_times": {"this_property": ["r²SCAN single point with independent-particle optics (4 atoms, 882 k-points, 441-point k-mesh for the optics, 71 bands, k·p interpolation between the k-points): 35 s on 4 vCPUs (AMD EPYC)."]}}